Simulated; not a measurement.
{"material": "NiSb on 4H-SiC(0001)", "family": "contacts to silicon carbide", "design": {"semiconductor": "4H-SiC", "face": "(0001)", "contact": "NiSb"}, "name": "NiSb on 4H-SiC(0001)", "semiconductor": "4H-SiC", "semiconductor_face": "(0001)", "contact": "NiSb", "contact_structure": "NiAs type", "contact_space_group": "P6_3/mmc", "spin": "none, so any magnetic order is left out", "terminating_element": null, "segregated_element": null, "method": "Periodic cells of alternating semiconductor and contact, each with two interfaces and its own orientation of the contact, which takes the strain. The learned potential PET-MAD chose each cell's endings and arrangement. Our DFT code then relaxed all but the semiconductor's middle in r²SCAN (PAW, 480 eV). A barrier joins r²SCAN's Fermi level to the bulk's HSE06 band edges through the electrostatic potential in that middle, with spin–orbit coupling in the valence edge. It is the named face's, and the interface energy is the mean of that face's and the opposite one's. The interface energy is against the bulk semiconductor and the strained contact, whose strain energy is the learned potential's, at the chemical potentials given, which are in the middle of any range that is left free, and against the pure element for any added atoms. That with no reservoir has each cell at the potentials that favour it least, of those that the two crystals allow. A relaxation has settled once its forces are under 0.12 eV/Å and the next step promises under 0.03 eV, or once they are under 0.35 eV/Å and two steps have gained under 0.03 eV.", "check_against_measurements": {"summary": "This method failed its comparison with measurements on such contacts. Against 8 published barriers of cleanly laid or reacted contacts on bare 6H-SiC, it was 0.39 eV off (root mean square), and 0.18 eV too high on average. Seven more, on oxygen-covered 3C-SiC, were 0.71 eV too low. Over all 15, the difference between two contacts was 0.51 eV off, which is worse than the 0.41 eV of predicting none, and had the right sign in only 12 of 23 pairs that differ by 0.2 eV or more. Most compounds, and interface energies, are unchecked. The calculated gaps are 0.11 to 0.14 eV under the measured ones in Hara's thesis (Kyoto University). So these values are this method's, and aren't known to be a real contact's.", "properties": {}}, "notes": ["on this polar face the barrier is rough, as the potential's slope in the semiconductor's middle is followed in a straight line to the face", "every interface is clean and at 0 K; the search lets the outer 3 to 4 Å of each crystal mix, which for a reactive metal can take up most or all of the contact, as that may be only 11 Å thick", "the search is short and can miss the lowest arrangement, and the barriers have no image lowering or band bending", "the k-mesh is shifted to leave out the zone's centre, so states at a band's very edge aren't sampled; a negative barrier means that the Fermi level lies in the band, and its size is rough", "VASP supplied the band edges' small steps from the k-mesh to the true extrema, and the spin–orbit shift", "the search could add or remove outer atoms, so the element that meets the contact needn't be the one that usually ends this face"], "electron_barrier_eV": 1.14, "hole_barrier_eV": 2.0, "hse06_band_gap_eV": 3.14, "interface_energy_J_per_m2": 1.55, "interface_energy_with_no_reservoir_J_per_m2": 2.11, "values_are": "means over the cells", "cells_without_a_result": 0, "barrier_standard_error_eV": 0.19, "barrier_standard_error_is": "from the 0.27 eV by which such a contact's cells usually scatter", "chemical_potentials_against_the_elements_eV": {"Si": -0.36, "C": -0.36, "Ni": -0.25, "Sb": -0.25}, "cells": [{"contact_face": "(0001)", "contact_strains_percent": [3.5, 3.5], "area_angstrom2": 57.4, "formula": "C63Ni27Sb24Si71", "electron_barrier_eV": 1.25, "hole_barrier_eV": 1.88, "interface_energy_J_per_m2": 1.55, "rough_electron_barrier_at_the_opposite_face_eV": 1.16, "k_mesh": [4, 4, 1], "largest_force_eV_per_angstrom": 0.113, "relaxation_settled": true, "thickest_mixed_layer_angstrom": 0.0, "contact_atoms": 51, "contact_atoms_over_3.6_angstrom_from_the_semiconductors": 33, "structure_from_the_learned_potential": {"lattice_angstrom": [[-1.538, 7.991, 0.0], [-6.152, -5.327, 0.0], [2.364, 3.696, 40.613]], "species": ["Ni", "Ni", "Ni", "Ni", "Sb", "Sb", "Sb", "Sb", "Ni", "Ni", "Ni", "Ni", "Ni", "Ni", "Si", "Si", "Si", "Si", "Si", "Si", "Si", "C", "C", "C", "C", "C", "C", "C", "Si", "Si", "Si", "Si", "Si", "Si", "Si", "C", "C", "C", "C", "C", "C", "C", "Si", "Si", "Si", "Si", "Si", "Si", "Si", "C", "C", "C", "C", "C", "C", "C", "Si", "Si", "Si", "Si", "Si", "Si", "Si", "C", "C", "C", "C", "C", "C", "C", "Si", "Si", "Si", "Si", "Si", "Si", "Si", "C", "C", "C", "C", "C", "C", "C", "Si", "Si", "Si", "Si", "Si", "Si", "Si", "C", "C", "C", "C", "C", "C", "C", "Si", "Si", "Si", "Si", "Si", "Si", "Si", "C", "C", "C", "C", "C", "C", "C", "Si", "Si", "Si", "Si", "Si", "Si", "Si", "C", "C", "C", "C", "C", "C", "C", "Si", "Si", "Si", "Si", "Si", "Si", "Si", "C", "C", "C", "C", "C", "C", "C", "Si", "Si", "Si", "Si", "Si", "Si", "Si", "Si", "Ni", "Ni", "Sb", "Sb", "Sb", "Sb", "Ni", "Ni", "Ni", "Sb", "Sb", "Sb", "Sb", "Ni", "Ni", "Ni", "Ni", "Sb", "Sb", "Sb", "Sb", "Ni", "Ni", "Ni", "Ni", "Sb", "Sb", "Sb", "Sb", "Ni", "Ni", "Ni", "Ni", "Sb", "Sb", "Sb", "Sb"], "cartesian_positions_angstrom": [[-3.457, -2.006, -16.346], [-1.278, 4.657, -16.348], [-4.416, 1.877, -16.201], [-0.39, 0.749, -16.174], [-2.111, 2.436, -15.293], [-5.706, 3.843, -15.177], [-2.699, 6.474, -15.164], [-5.196, -0.493, -15.053], [-5.944, -2.803, -13.808], [-1.36, 4.612, -13.682], [-3.268, -1.957, -13.649], [-1.399, 0.641, -13.569], [-3.605, 3.574, -13.534], [-4.167, 1.169, -13.54], [-1.644, 2.653, -12.412], [-6.193, 0.508, -12.353], [-3.073, 5.338, -12.322], [-2.981, -0.178, -12.278], [-4.517, -3.08, -12.194], [-7.47, 2.69, -12.19], [-4.967, 2.69, -12.102], [-1.554, 2.657, -10.475], [-6.14, 0.041, -10.458], [-3.072, 5.328, -10.426], [-3.065, -0.032, -10.411], [-4.614, -2.683, -10.366], [-6.152, -5.32, -10.321], [-4.631, 2.648, -10.283], [-1.521, 4.442, -9.836], [-4.626, -0.888, -9.812], [-3.072, 1.759, -9.785], [-6.17, -3.546, -9.759], [-1.531, -0.898, -9.754], [-4.606, 4.437, -9.728], [-6.166, 1.769, -9.687], [-1.535, 4.437, -7.924], [-4.618, -0.885, -7.908], [-3.065, 1.765, -7.893], [-6.16, -3.544, -7.875], [-1.541, -0.896, -7.873], [-4.608, 4.445, -7.858], [-6.159, 1.768, -7.83], [-6.154, -1.769, -7.255], [-3.066, 3.546, -7.254], [-4.608, 0.883, -7.24], [-3.083, -1.771, -7.238], [-1.536, 0.883, -7.238], [-1.545, 6.202, -7.234], [-6.156, 3.556, -7.23], [-1.536, 0.886, -5.349], [-3.072, 3.549, -5.359], [-6.153, -1.771, -5.359], [-1.543, 6.208, -5.347], [-3.08, -1.773, -5.349], [-4.609, 0.886, -5.35], [-6.153, 3.554, -5.345], [-6.152, -3.548, -4.723], [-1.539, 4.436, -4.721], [-4.616, -0.888, -4.722], [-6.152, 1.773, -4.725], [-1.54, -0.889, -4.721], [-3.074, 1.774, -4.723], [-4.612, 4.439, -4.725], [-6.152, -3.552, -2.836], [-1.538, 4.44, -2.836], [-4.614, -0.888, -2.836], [-6.152, 1.776, -2.836], [-1.538, -0.888, -2.836], [-3.076, 1.776, -2.836], [-4.614, 4.44, -2.836], [-4.614, -2.664, -2.205], [-6.152, 0.0, -2.205], [-3.076, 0.0, -2.205], [-4.614, 2.664, -2.205], [0.0, 0.0, -2.205], [-1.538, 2.664, -2.205], [-3.076, 5.327, -2.205], [-4.614, -2.664, -0.312], [-6.152, 0.0, -0.312], [-3.076, 0.0, -0.312], [-4.614, 2.664, -0.312], [0.0, 0.0, -0.312], [-1.538, 2.664, -0.312], [-3.076, 5.327, -0.312], [-6.152, -3.552, 0.312], [-1.538, 4.44, 0.312], [-4.614, -0.888, 0.312], [-6.152, 1.776, 0.312], [-1.538, -0.888, 0.312], [-3.076, 1.776, 0.312], [-4.614, 4.44, 0.312], [-6.152, -3.552, 2.199], [-1.538, 4.44, 2.199], [-4.614, -0.888, 2.199], [-6.152, 1.776, 2.199], [-1.538, -0.888, 2.199], [-3.076, 1.776, 2.199], [-4.614, 4.44, 2.199], [-1.538, 0.888, 2.83], [-3.076, 3.552, 2.83], [-6.152, -1.776, 2.83], [-1.538, 6.215, 2.83], [-3.076, -1.776, 2.83], [-4.614, 0.888, 2.83], [-6.152, 3.552, 2.83], [-1.538, 0.889, 4.73], [-3.075, 3.553, 4.732], [-6.152, -1.773, 4.729], [-1.537, 6.218, 4.727], [-3.077, -1.778, 4.728], [-4.612, 0.886, 4.727], [-6.148, 3.553, 4.732], [-6.149, -3.549, 5.345], [-1.538, 4.446, 5.347], [-4.613, -0.889, 5.349], [-6.148, 1.775, 5.344], [-1.541, -0.89, 5.343], [-3.078, 1.775, 5.346], [-4.611, 4.442, 5.357], [-1.546, -0.892, 7.233], [-6.15, -3.548, 7.24], [-6.146, 1.773, 7.241], [-3.085, 1.776, 7.241], [-4.61, -0.891, 7.246], [-1.535, 4.451, 7.245], [-4.607, 4.449, 7.266], [-1.548, 7.982, 7.837], [-1.547, 2.671, 7.836], [-6.14, -0.005, 7.869], [-4.617, 2.672, 7.868], [-3.074, -0.004, 7.873], [-4.612, -2.657, 7.882], [-3.064, 5.341, 7.894], [-1.556, 7.968, 9.71], [-1.561, 2.672, 9.722], [-3.071, 0.001, 9.771], [-6.124, -0.011, 9.786], [-4.63, 2.678, 9.8], [-4.616, -2.665, 9.809], [-3.046, 5.344, 9.828], [-6.185, -3.578, 10.294], [-6.185, 1.772, 10.328], [-3.086, 1.779, 10.36], [-1.501, 4.414, 10.397], [-4.594, 4.457, 10.418], [-4.581, -0.886, 10.492], [-1.543, -0.846, 10.513], [-0.539, 1.258, 12.479], [-4.298, -0.95, 12.745], [-1.7, -0.651, 12.852], [-6.77, -1.293, 12.925], [-6.698, 1.95, 12.905], [-3.371, 1.389, 12.942], [-4.364, 4.998, 12.993], [-1.92, 5.644, 14.345], [-4.908, 2.934, 14.399], [-1.252, 1.924, 14.4], [-1.909, -0.524, 15.556], [-5.029, -3.219, 15.546], [-2.742, 3.543, 15.712], [-5.775, 0.79, 15.734], [-1.191, 1.672, 16.842], [-4.215, -1.018, 16.716], [-1.939, 5.733, 16.872], [-5.064, 3.039, 16.876], [-6.532, -1.424, 18.067], [-3.5, 1.228, 18.084], [-7.34, 2.602, 18.064], [-4.264, 5.27, 18.08], [-1.187, 1.7, 19.309], [-4.258, -0.966, 19.316], [-1.942, 5.694, 19.341], [-5.022, 3.034, 19.33], [-5.025, -3.176, 20.563], [-1.966, -0.535, 20.566], [-5.787, 0.8, 20.561], [-2.711, 3.489, 20.554], [-1.187, 1.701, 21.763], [-4.271, -0.979, 21.852], [-1.947, 5.692, 21.847], [-5.006, 3.038, 21.786], [-6.572, -1.426, 23.041], [-3.462, 1.255, 22.978], [-7.342, 2.6, 22.96], [-4.265, 5.256, 23.062]]}, "structure_relaxed_in_r2scan": {"lattice_angstrom": [[-1.538, 7.991, 0.0], [-6.152, -5.327, 0.0], [2.347, 3.692, 40.628]], "species": ["Ni", "Ni", "Ni", "Ni", "Sb", "Sb", "Sb", "Sb", "Ni", "Ni", "Ni", "Ni", "Ni", "Ni", "Si", "Si", "Si", "Si", "Si", "Si", "Si", "C", "C", "C", "C", "C", "C", "C", "Si", "Si", "Si", "Si", "Si", "Si", "Si", "C", "C", "C", "C", "C", "C", "C", "Si", "Si", "Si", "Si", "Si", "Si", "Si", "C", "C", "C", "C", "C", "C", "C", "Si", "Si", "Si", "Si", "Si", "Si", "Si", "C", "C", "C", "C", "C", "C", "C", "Si", "Si", "Si", "Si", "Si", "Si", "Si", "C", "C", "C", "C", "C", "C", "C", "Si", "Si", "Si", "Si", "Si", "Si", "Si", "C", "C", "C", "C", "C", "C", "C", "Si", "Si", "Si", "Si", "Si", "Si", "Si", "C", "C", "C", "C", "C", "C", "C", "Si", "Si", "Si", "Si", "Si", "Si", "Si", "C", "C", "C", "C", "C", "C", "C", "Si", "Si", "Si", "Si", "Si", "Si", "Si", "C", "C", "C", "C", "C", "C", "C", "Si", "Si", "Si", "Si", "Si", "Si", "Si", "Si", "Ni", "Ni", "Sb", "Sb", "Sb", "Sb", "Ni", "Ni", "Ni", "Sb", "Sb", "Sb", "Sb", "Ni", "Ni", "Ni", "Ni", "Sb", "Sb", "Sb", "Sb", "Ni", "Ni", "Ni", "Ni", "Sb", "Sb", "Sb", "Sb", "Ni", "Ni", "Ni", "Ni", "Sb", "Sb", "Sb", "Sb"], "cartesian_positions_angstrom": [[-3.398, -1.982, -16.349], [-1.282, 4.656, -16.348], [-4.413, 1.823, -16.144], [-0.35, 0.821, -16.113], [-2.113, 2.457, -15.294], [-5.652, 3.877, -15.205], [-2.679, 6.489, -15.152], [-5.204, -0.538, -15.044], [-5.944, -2.861, -13.807], [-1.351, 4.577, -13.671], [-3.256, -1.911, -13.638], [-1.416, 0.651, -13.551], [-3.6, 3.541, -13.527], [-4.23, 1.136, -13.509], [-1.658, 2.65, -12.415], [-6.192, 0.483, -12.347], [-3.077, 5.309, -12.337], [-2.995, -0.149, -12.268], [-4.493, -3.06, -12.203], [-7.471, 2.71, -12.193], [-4.961, 2.687, -12.096], [-1.557, 2.66, -10.476], [-6.143, 0.043, -10.443], [-3.077, 5.328, -10.43], [-3.062, -0.03, -10.401], [-4.612, -2.684, -10.365], [-6.147, -5.315, -10.316], [-4.641, 2.648, -10.274], [-1.528, 4.442, -9.84], [-4.624, -0.886, -9.812], [-3.075, 1.762, -9.79], [-6.173, -3.543, -9.765], [-1.53, -0.896, -9.761], [-4.609, 4.437, -9.73], [-6.168, 1.77, -9.68], [-1.537, 4.438, -7.917], [-4.62, -0.885, -7.9], [-3.069, 1.768, -7.888], [-6.163, -3.539, -7.872], [-1.541, -0.895, -7.871], [-4.608, 4.445, -7.854], [-6.162, 1.769, -7.821], [-6.156, -1.767, -7.256], [-3.067, 3.547, -7.256], [-4.61, 0.883, -7.243], [-3.083, -1.77, -7.245], [-1.539, 0.886, -7.244], [-1.548, 6.203, -7.236], [-6.159, 3.559, -7.236], [-1.538, 0.885, -5.348], [-3.073, 3.549, -5.355], [-6.154, -1.771, -5.354], [-1.545, 6.208, -5.343], [-3.081, -1.773, -5.349], [-4.61, 0.886, -5.347], [-6.155, 3.555, -5.344], [-6.154, -3.549, -4.726], [-1.539, 4.437, -4.724], [-4.616, -0.888, -4.725], [-6.154, 1.774, -4.728], [-1.541, -0.889, -4.724], [-3.074, 1.774, -4.726], [-4.613, 4.44, -4.729], [-6.152, -3.552, -2.836], [-1.538, 4.44, -2.836], [-4.614, -0.888, -2.836], [-6.152, 1.776, -2.836], [-1.538, -0.888, -2.836], [-3.076, 1.776, -2.836], [-4.614, 4.44, -2.836], [-4.614, -2.664, -2.205], [-6.152, 0.0, -2.205], [-3.076, 0.0, -2.205], [-4.614, 2.664, -2.205], [0.0, 0.0, -2.205], [-1.538, 2.664, -2.205], [-3.076, 5.327, -2.205], [-4.614, -2.664, -0.312], [-6.152, 0.0, -0.312], [-3.076, 0.0, -0.312], [-4.614, 2.664, -0.312], [0.0, 0.0, -0.312], [-1.538, 2.664, -0.312], [-3.076, 5.327, -0.312], [-6.152, -3.552, 0.312], [-1.538, 4.44, 0.312], [-4.614, -0.888, 0.312], [-6.152, 1.776, 0.312], [-1.538, -0.888, 0.312], [-3.076, 1.776, 0.312], [-4.614, 4.44, 0.312], [-6.152, -3.552, 2.199], [-1.538, 4.44, 2.199], [-4.614, -0.888, 2.199], [-6.152, 1.776, 2.199], [-1.538, -0.888, 2.199], [-3.076, 1.776, 2.199], [-4.614, 4.44, 2.199], [-1.538, 0.888, 2.83], [-3.076, 3.552, 2.83], [-6.152, -1.776, 2.83], [-1.538, 6.215, 2.83], [-3.076, -1.776, 2.83], [-4.614, 0.888, 2.83], [-6.152, 3.552, 2.83], [-1.541, 0.889, 4.723], [-3.078, 3.554, 4.724], [-6.155, -1.773, 4.722], [-1.54, 6.219, 4.719], [-3.079, -1.777, 4.72], [-4.616, 0.886, 4.718], [-6.15, 3.554, 4.725], [-6.152, -3.549, 5.347], [-1.541, 4.447, 5.349], [-4.615, -0.889, 5.35], [-6.151, 1.776, 5.346], [-1.544, -0.89, 5.346], [-3.082, 1.776, 5.346], [-4.613, 4.444, 5.359], [-1.549, -0.891, 7.227], [-6.155, -3.548, 7.231], [-6.153, 1.776, 7.23], [-3.091, 1.777, 7.229], [-4.614, -0.89, 7.237], [-1.54, 4.45, 7.235], [-4.612, 4.448, 7.256], [-1.553, 7.982, 7.846], [-1.554, 2.669, 7.84], [-6.145, -0.002, 7.871], [-4.624, 2.671, 7.872], [-3.079, -0.001, 7.876], [-4.618, -2.658, 7.887], [-3.069, 5.339, 7.9], [-1.564, 7.973, 9.709], [-1.565, 2.667, 9.715], [-3.081, 0.004, 9.759], [-6.139, -0.004, 9.769], [-4.636, 2.673, 9.791], [-4.625, -2.659, 9.8], [-3.06, 5.341, 9.822], [-6.188, -3.573, 10.311], [-6.195, 1.775, 10.336], [-3.093, 1.777, 10.365], [-1.508, 4.411, 10.39], [-4.606, 4.453, 10.425], [-4.601, -0.874, 10.484], [-1.559, -0.849, 10.514], [-0.507, 1.246, 12.498], [-4.284, -0.937, 12.699], [-1.701, -0.676, 12.834], [-6.759, -1.285, 12.91], [-6.677, 1.962, 12.913], [-3.349, 1.391, 12.936], [-4.419, 4.985, 12.988], [-1.918, 5.627, 14.356], [-4.883, 2.9, 14.411], [-1.23, 2.005, 14.378], [-1.9, -0.516, 15.553], [-5.014, -3.247, 15.574], [-2.738, 3.557, 15.719], [-5.743, 0.789, 15.751], [-1.192, 1.651, 16.819], [-4.19, -1.039, 16.721], [-1.912, 5.76, 16.877], [-5.041, 3.015, 16.914], [-6.515, -1.434, 18.048], [-3.491, 1.211, 18.09], [-7.337, 2.591, 18.092], [-4.246, 5.255, 18.074], [-1.191, 1.699, 19.3], [-4.25, -0.988, 19.316], [-1.919, 5.661, 19.35], [-5.024, 3.032, 19.36], [-5.015, -3.171, 20.592], [-1.959, -0.555, 20.581], [-5.778, 0.776, 20.576], [-2.703, 3.486, 20.564], [-1.2, 1.714, 21.746], [-4.262, -0.972, 21.884], [-1.931, 5.679, 21.876], [-4.985, 3.044, 21.797], [-6.547, -1.421, 23.074], [-3.438, 1.272, 23.006], [-7.333, 2.619, 22.946], [-4.265, 5.264, 23.096]]}}, {"contact_face": "(10-10)", "contact_strains_percent": [4.3, 4.1], "area_angstrom2": 65.5, "formula": "C72Ni33Sb24Si80", "electron_barrier_eV": 1.02, "hole_barrier_eV": 2.11, "interface_energy_J_per_m2": 1.54, "rough_electron_barrier_at_the_opposite_face_eV": 1.36, "k_mesh": [6, 2, 1], "largest_force_eV_per_angstrom": 0.066, "relaxation_settled": true, "thickest_mixed_layer_angstrom": 0.0, "contact_atoms": 57, "contact_atoms_over_3.6_angstrom_from_the_semiconductors": 36, "structure_from_the_learned_potential": {"lattice_angstrom": [[0.0, 5.327, 0.0], [-12.303, 0.0, 0.0], [-0.694, -1.213, 39.168]], "species": ["Ni", "Ni", "Ni", "Ni", "Ni", "Ni", "Sb", "Sb", "Sb", "Sb", "Sb", "Sb", "Ni", "Ni", "Ni", "Ni", "Ni", "Ni", "Ni", "Si", "Si", "Si", "Si", "Si", "Si", "Si", "Si", "C", "C", "C", "C", "C", "C", "C", "C", "Si", "Si", "Si", "Si", "Si", "Si", "Si", "Si", "C", "C", "C", "C", "C", "C", "C", "C", "Si", "Si", "Si", "Si", "Si", "Si", "Si", "Si", "C", "C", "C", "C", "C", "C", "C", "C", "Si", "Si", "Si", "Si", "Si", "Si", "Si", "Si", "C", "C", "C", "C", "C", "C", "C", "C", "Si", "Si", "Si", "Si", "Si", "Si", "Si", "Si", "C", "C", "C", "C", "C", "C", "C", "C", "Si", "Si", "Si", "Si", "Si", "Si", "Si", "Si", "C", "C", "C", "C", "C", "C", "C", "C", "Si", "Si", "Si", "Si", "Si", "Si", "Si", "Si", "C", "C", "C", "C", "C", "C", "C", "C", "Si", "Si", "Si", "Si", "Si", "Si", "Si", "Si", "C", "C", "C", "C", "C", "C", "C", "C", "Si", "Si", "Si", "Si", "Si", "Si", "Si", "Si", "C", "C", "C", "C", "C", "C", "C", "C", "Si", "Si", "Si", "Si", "Si", "Si", "Si", "Si", "Ni", "Ni", "Ni", "Ni", "Ni", "Ni", "Ni", "Ni", "Sb", "Sb", "Sb", "Sb", "Sb", "Sb", "Ni", "Ni", "Ni", "Ni", "Ni", "Ni", "Sb", "Sb", "Sb", "Sb", "Sb", "Sb", "Ni", "Ni", "Ni", "Ni", "Ni", "Ni", "Sb", "Sb", "Sb", "Sb", "Sb", "Sb"], "cartesian_positions_angstrom": [[-10.764, 3.992, -17.264], [-6.678, 1.355, -17.211], [-2.551, 1.342, -17.21], [-10.77, 1.33, -17.214], [-2.543, 3.966, -17.095], [-6.69, 3.98, -17.097], [-0.457, 2.662, -16.076], [-8.775, 2.676, -16.079], [-4.616, 2.62, -15.86], [-6.966, 0.148, -15.018], [-2.266, 0.14, -15.017], [-10.765, 5.23, -15.044], [-0.203, 1.404, -13.72], [-9.026, 1.411, -13.724], [-4.611, 0.796, -13.716], [-8.768, 3.885, -13.695], [-0.458, 3.879, -13.696], [-3.285, 3.799, -13.483], [-5.95, 3.804, -13.484], [-10.765, 2.696, -12.565], [-1.771, 2.487, -12.327], [-7.459, 2.489, -12.326], [-4.621, 2.54, -12.231], [-3.007, 0.294, -12.215], [-6.22, 0.296, -12.215], [-11.953, 5.256, -12.16], [-9.58, 5.262, -12.16], [-10.767, 2.659, -10.531], [-1.554, 2.664, -10.42], [-7.677, 2.664, -10.419], [-3.081, 0.015, -10.355], [-6.15, 0.015, -10.355], [-4.616, 2.653, -10.349], [-0.008, 5.311, -10.341], [-9.222, 5.312, -10.341], [-12.302, 1.785, -9.818], [-9.232, 1.786, -9.818], [-1.545, 4.429, -9.771], [-7.685, 4.428, -9.771], [-4.615, 4.441, -9.763], [-10.766, 4.407, -9.755], [-6.16, 1.785, -9.724], [-3.071, 1.786, -9.724], [-12.299, 1.781, -7.911], [-9.234, 1.781, -7.911], [-1.542, 4.434, -7.88], [-7.687, 4.434, -7.88], [-4.615, 4.441, -7.872], [-10.766, 4.419, -7.875], [-3.075, 1.779, -7.853], [-6.155, 1.779, -7.852], [-10.766, 0.885, -7.266], [-1.53, 0.886, -7.249], [-7.7, 0.886, -7.248], [-9.226, 3.544, -7.244], [-12.306, 3.544, -7.244], [-3.076, 3.556, -7.231], [-6.152, 3.555, -7.23], [-4.614, 0.888, -7.228], [-12.304, 3.548, -5.352], [-1.533, 0.887, -5.354], [-9.227, 3.548, -5.352], [-10.765, 0.886, -5.364], [-6.151, 3.554, -5.343], [-7.694, 0.887, -5.354], [-3.075, 3.554, -5.344], [-4.614, 0.888, -5.342], [-10.766, 4.438, -4.728], [-12.3, 1.774, -4.725], [-7.692, 4.439, -4.723], [-9.23, 1.774, -4.725], [-4.614, 4.44, -4.718], [-6.154, 1.776, -4.723], [-1.535, 4.439, -4.723], [-3.073, 1.776, -4.723], [-10.765, 4.44, -2.836], [-12.303, 1.776, -2.836], [-7.69, 4.44, -2.836], [-9.227, 1.776, -2.836], [-4.614, 4.44, -2.836], [-6.152, 1.776, -2.836], [-1.538, 4.44, -2.836], [-3.076, 1.776, -2.836], [-9.227, 5.327, -2.205], [-10.765, 2.664, -2.205], [-6.152, 5.327, -2.205], [-7.69, 2.664, -2.205], [-3.076, 5.327, -2.205], [-4.614, 2.664, -2.205], [0.0, 0.0, -2.205], [-1.538, 2.664, -2.205], [-9.227, 5.327, -0.312], [-10.765, 2.664, -0.312], [-6.152, 5.327, -0.312], [-7.69, 2.664, -0.312], [-3.076, 5.327, -0.312], [-4.614, 2.664, -0.312], [0.0, 0.0, -0.312], [-1.538, 2.664, -0.312], [-10.765, 4.44, 0.312], [-12.303, 1.776, 0.312], [-7.69, 4.44, 0.312], [-9.227, 1.776, 0.312], [-4.614, 4.44, 0.312], [-6.152, 1.776, 0.312], [-1.538, 4.44, 0.312], [-3.076, 1.776, 0.312], [-10.765, 4.44, 2.199], [-12.303, 1.776, 2.199], [-7.69, 4.44, 2.199], [-9.227, 1.776, 2.199], [-4.614, 4.44, 2.199], [-6.152, 1.776, 2.199], [-1.538, 4.44, 2.199], [-3.076, 1.776, 2.199], [-12.303, 3.552, 2.83], [-1.538, 0.888, 2.83], [-9.227, 3.552, 2.83], [-10.765, 0.888, 2.83], [-6.152, 3.552, 2.83], [-7.69, 0.888, 2.83], [-3.076, 3.552, 2.83], [-4.614, 0.888, 2.83], [-12.302, 3.555, 4.727], [-1.54, 0.891, 4.726], [-9.226, 3.548, 4.729], [-10.764, 0.888, 4.726], [-6.151, 3.553, 4.732], [-7.687, 0.886, 4.731], [-3.077, 3.554, 4.729], [-4.613, 0.889, 4.73], [-10.759, 4.44, 5.347], [-12.303, 1.778, 5.339], [-7.693, 4.439, 5.354], [-9.226, 1.77, 5.355], [-4.614, 4.441, 5.35], [-6.15, 1.777, 5.35], [-1.538, 4.443, 5.342], [-3.077, 1.779, 5.347], [-12.308, 1.779, 7.231], [-1.539, 4.448, 7.236], [-10.757, 4.44, 7.238], [-9.226, 1.764, 7.253], [-7.698, 4.439, 7.249], [-6.146, 1.78, 7.249], [-4.615, 4.446, 7.25], [-3.076, 1.784, 7.253], [-1.534, 2.679, 7.846], [-10.765, 2.665, 7.852], [-12.293, 5.325, 7.849], [-4.615, 2.677, 7.871], [-7.69, 2.664, 7.87], [-3.075, 5.334, 7.872], [-6.164, 5.326, 7.863], [-9.23, 5.317, 7.91], [-10.778, 2.652, 9.744], [-12.287, 5.32, 9.741], [-7.682, 2.646, 9.764], [-1.54, 2.698, 9.756], [-3.074, 0.018, 9.787], [-6.177, 5.316, 9.761], [-4.595, 2.69, 9.816], [-9.231, 5.288, 9.831], [-0.004, 1.759, 10.303], [-6.148, 1.753, 10.351], [-9.236, 1.786, 10.37], [-3.049, 1.797, 10.378], [-4.627, 4.49, 10.43], [-1.518, 4.493, 10.422], [-10.8, 4.386, 10.504], [-7.678, 4.387, 10.529], [-1.286, 2.726, 11.963], [-9.378, 0.154, 12.059], [-5.198, 2.872, 12.106], [-5.398, 0.228, 12.295], [-9.391, 2.762, 12.446], [-1.182, 0.162, 12.46], [-11.436, 4.128, 12.784], [-7.365, 4.172, 12.819], [-3.289, 1.409, 13.125], [-11.43, 1.476, 13.109], [-7.361, 1.528, 13.18], [-5.253, 4.092, 14.402], [-1.276, 3.948, 14.384], [-9.412, 4.278, 14.489], [-11.542, 0.13, 15.375], [-11.45, 2.795, 15.382], [-7.354, 2.846, 15.417], [-3.237, 0.086, 15.429], [-3.283, 2.718, 15.435], [-7.316, 0.176, 15.434], [-9.415, 1.514, 16.471], [-1.215, 1.414, 16.476], [-5.308, 1.453, 16.508], [-11.476, 4.116, 17.636], [-3.269, 4.112, 17.671], [-7.346, 4.133, 17.676], [-1.219, 2.77, 18.684], [-5.314, 2.793, 18.748], [-9.403, 2.804, 18.718], [-1.222, 0.109, 18.723], [-5.304, 0.115, 18.754], [-9.41, 0.139, 18.672], [-11.462, 1.445, 19.717], [-3.27, 1.465, 19.779], [-7.356, 1.476, 19.776], [-1.215, 4.096, 20.932], [-5.31, 4.094, 21.03], [-9.407, 4.134, 20.926]]}, "structure_relaxed_in_r2scan": {"lattice_angstrom": [[0.0, 5.327, 0.0], [-12.303, 0.0, 0.0], [-0.673, -1.228, 39.197]], "species": ["Ni", "Ni", "Ni", "Ni", "Ni", "Ni", "Sb", "Sb", "Sb", "Sb", "Sb", "Sb", "Ni", "Ni", "Ni", "Ni", "Ni", "Ni", "Ni", "Si", "Si", "Si", "Si", "Si", "Si", "Si", "Si", "C", "C", "C", "C", "C", "C", "C", "C", "Si", "Si", "Si", "Si", "Si", "Si", "Si", "Si", "C", "C", "C", "C", "C", "C", "C", "C", "Si", "Si", "Si", "Si", "Si", "Si", "Si", "Si", "C", "C", "C", "C", "C", "C", "C", "C", "Si", "Si", "Si", "Si", "Si", "Si", "Si", "Si", "C", "C", "C", "C", "C", "C", "C", "C", "Si", "Si", "Si", "Si", "Si", "Si", "Si", "Si", "C", "C", "C", "C", "C", "C", "C", "C", "Si", "Si", "Si", "Si", "Si", "Si", "Si", "Si", "C", "C", "C", "C", "C", "C", "C", "C", "Si", "Si", "Si", "Si", "Si", "Si", "Si", "Si", "C", "C", "C", "C", "C", "C", "C", "C", "Si", "Si", "Si", "Si", "Si", "Si", "Si", "Si", "C", "C", "C", "C", "C", "C", "C", "C", "Si", "Si", "Si", "Si", "Si", "Si", "Si", "Si", "C", "C", "C", "C", "C", "C", "C", "C", "Si", "Si", "Si", "Si", "Si", "Si", "Si", "Si", "Ni", "Ni", "Ni", "Ni", "Ni", "Ni", "Ni", "Ni", "Sb", "Sb", "Sb", "Sb", "Sb", "Sb", "Ni", "Ni", "Ni", "Ni", "Ni", "Ni", "Sb", "Sb", "Sb", "Sb", "Sb", "Sb", "Ni", "Ni", "Ni", "Ni", "Ni", "Ni", "Sb", "Sb", "Sb", "Sb", "Sb", "Sb"], "cartesian_positions_angstrom": [[-10.764, 3.982, -17.306], [-6.674, 1.351, -17.226], [-2.558, 1.338, -17.244], [-10.768, 1.324, -17.214], [-2.561, 3.96, -17.087], [-6.686, 3.971, -17.132], [-0.446, 2.647, -16.08], [-8.786, 2.675, -16.078], [-4.634, 2.676, -15.889], [-6.939, 0.138, -15.039], [-2.3, 0.169, -15.027], [-10.77, 5.205, -15.075], [-0.139, 1.427, -13.713], [-9.104, 1.427, -13.718], [-4.614, 0.813, -13.709], [-8.765, 3.895, -13.707], [-0.456, 3.896, -13.712], [-3.24, 3.825, -13.458], [-5.974, 3.814, -13.465], [-10.764, 2.776, -12.535], [-1.758, 2.473, -12.321], [-7.472, 2.468, -12.325], [-4.604, 2.565, -12.228], [-3.018, 0.326, -12.207], [-6.211, 0.32, -12.211], [-11.952, 5.254, -12.153], [-9.578, 5.251, -12.153], [-10.765, 2.669, -10.515], [-1.55, 2.663, -10.416], [-7.676, 2.662, -10.418], [-3.081, 0.017, -10.358], [-6.147, 0.016, -10.361], [-4.613, 2.649, -10.347], [-0.002, 5.314, -10.335], [-9.225, 5.314, -10.334], [-12.3, 1.79, -9.816], [-9.23, 1.79, -9.816], [-1.544, 4.429, -9.777], [-7.684, 4.428, -9.778], [-4.614, 4.438, -9.769], [-10.765, 4.413, -9.739], [-6.159, 1.786, -9.722], [-3.068, 1.786, -9.72], [-12.297, 1.781, -7.905], [-9.232, 1.781, -7.905], [-1.542, 4.434, -7.879], [-7.685, 4.434, -7.88], [-4.614, 4.44, -7.873], [-10.765, 4.422, -7.862], [-3.073, 1.779, -7.848], [-6.154, 1.779, -7.849], [-10.765, 0.888, -7.264], [-1.528, 0.885, -7.252], [-7.698, 0.885, -7.252], [-9.222, 3.545, -7.245], [-12.308, 3.545, -7.245], [-3.076, 3.557, -7.234], [-6.152, 3.556, -7.234], [-4.614, 0.886, -7.233], [-12.305, 3.548, -5.35], [-1.532, 0.886, -5.354], [-9.225, 3.548, -5.35], [-10.765, 0.886, -5.361], [-6.151, 3.553, -5.343], [-7.694, 0.886, -5.354], [-3.076, 3.554, -5.343], [-4.614, 0.887, -5.342], [-10.765, 4.438, -4.73], [-12.301, 1.774, -4.727], [-7.691, 4.439, -4.725], [-9.229, 1.774, -4.727], [-4.614, 4.439, -4.72], [-6.154, 1.775, -4.726], [-1.536, 4.439, -4.725], [-3.073, 1.776, -4.726], [-10.765, 4.44, -2.836], [-12.303, 1.776, -2.836], [-7.69, 4.44, -2.836], [-9.227, 1.776, -2.836], [-4.614, 4.44, -2.836], [-6.152, 1.776, -2.836], [-1.538, 4.44, -2.836], [-3.076, 1.776, -2.836], [-9.227, 5.327, -2.205], [-10.765, 2.664, -2.205], [-6.152, 5.327, -2.205], [-7.69, 2.664, -2.205], [-3.076, 5.327, -2.205], [-4.614, 2.664, -2.205], [0.0, 0.0, -2.205], [-1.538, 2.664, -2.205], [-9.227, 5.327, -0.312], [-10.765, 2.664, -0.312], [-6.152, 5.327, -0.312], [-7.69, 2.664, -0.312], [-3.076, 5.327, -0.312], [-4.614, 2.664, -0.312], [0.0, 0.0, -0.312], [-1.538, 2.664, -0.312], [-10.765, 4.44, 0.312], [-12.303, 1.776, 0.312], [-7.69, 4.44, 0.312], [-9.227, 1.776, 0.312], [-4.614, 4.44, 0.312], [-6.152, 1.776, 0.312], [-1.538, 4.44, 0.312], [-3.076, 1.776, 0.312], [-10.765, 4.44, 2.199], [-12.303, 1.776, 2.199], [-7.69, 4.44, 2.199], [-9.227, 1.776, 2.199], [-4.614, 4.44, 2.199], [-6.152, 1.776, 2.199], [-1.538, 4.44, 2.199], [-3.076, 1.776, 2.199], [-12.303, 3.552, 2.83], [-1.538, 0.888, 2.83], [-9.227, 3.552, 2.83], [-10.765, 0.888, 2.83], [-6.152, 3.552, 2.83], [-7.69, 0.888, 2.83], [-3.076, 3.552, 2.83], [-4.614, 0.888, 2.83], [-12.307, 3.559, 4.726], [-1.546, 0.894, 4.727], [-9.231, 3.551, 4.726], [-10.771, 0.892, 4.725], [-6.157, 3.558, 4.729], [-7.692, 0.891, 4.727], [-3.081, 3.557, 4.728], [-4.616, 0.893, 4.729], [-10.764, 4.445, 5.347], [-12.311, 1.782, 5.343], [-7.7, 4.444, 5.351], [-9.232, 1.773, 5.352], [-4.619, 4.445, 5.35], [-6.154, 1.782, 5.348], [-1.544, 4.446, 5.347], [-3.081, 1.784, 5.354], [-12.317, 1.786, 7.231], [-1.55, 4.453, 7.24], [-10.764, 4.448, 7.235], [-9.236, 1.77, 7.245], [-7.708, 4.446, 7.244], [-6.155, 1.787, 7.24], [-4.622, 4.454, 7.244], [-3.083, 1.794, 7.26], [-1.541, 2.687, 7.869], [-10.773, 2.673, 7.85], [-12.302, 5.332, 7.85], [-4.627, 2.688, 7.873], [-7.701, 2.67, 7.862], [-3.086, 5.342, 7.882], [-6.172, 5.333, 7.86], [-9.239, 5.325, 7.913], [-10.786, 2.664, 9.732], [-12.297, 5.33, 9.73], [-7.694, 2.657, 9.749], [-1.546, 2.712, 9.78], [-3.092, 0.034, 9.789], [-6.19, 5.326, 9.746], [-4.611, 2.704, 9.799], [-9.243, 5.303, 9.833], [0.004, 1.759, 10.318], [-6.171, 1.76, 10.335], [-9.245, 1.81, 10.368], [-3.076, 1.813, 10.386], [-4.644, 4.51, 10.45], [-1.533, 4.525, 10.445], [-10.826, 4.393, 10.501], [-7.675, 4.393, 10.52], [-1.334, 2.694, 11.93], [-9.327, 0.135, 12.013], [-5.137, 2.784, 12.069], [-5.306, 0.163, 12.397], [-9.346, 2.714, 12.475], [-1.153, 0.129, 12.489], [-11.395, 4.118, 12.782], [-7.312, 4.144, 12.81], [-3.235, 1.378, 13.157], [-11.41, 1.466, 13.059], [-7.307, 1.493, 13.143], [-5.226, 3.998, 14.416], [-1.25, 3.893, 14.366], [-9.375, 4.306, 14.45], [-11.573, 0.112, 15.319], [-11.382, 2.775, 15.32], [-7.369, 2.804, 15.374], [-3.225, 0.065, 15.412], [-3.252, 2.707, 15.45], [-7.228, 0.133, 15.397], [-9.396, 1.504, 16.438], [-1.194, 1.389, 16.468], [-5.278, 1.42, 16.51], [-11.459, 4.082, 17.609], [-3.252, 4.118, 17.684], [-7.324, 4.096, 17.665], [-1.194, 2.756, 18.662], [-5.305, 2.772, 18.746], [-9.393, 2.772, 18.733], [-1.212, 0.103, 18.731], [-5.28, 0.101, 18.764], [-9.396, 0.113, 18.619], [-11.445, 1.404, 19.713], [-3.249, 1.48, 19.793], [-7.346, 1.439, 19.775], [-1.199, 4.068, 20.921], [-5.294, 4.079, 21.033], [-9.389, 4.145, 20.905]]}}], "notes_on_the_results": {"notes": ["the search could add or remove atoms at the chemical potentials given, as if from a reservoir, and the interface energy includes what that gained; had the two crystals been their only source, with pure elements left over, the same cells would give 2.11 J/m², or less if those elements reacted in turn"]}, "run_times": ["structure search with the learned potential PET-MAD, 2 runs (185 to 209 atoms): 786 to 874 s each on 16 vCPUs (AMD EPYC, Intel Xeon).", "r²SCAN relaxation in our DFT code, 2 runs (185 to 209 atoms): 360 to 919 s each on 16 vCPUs (Intel Xeon).", "r²SCAN single point in our DFT code (185 atoms): 2,446 s on 16 vCPUs (Intel Xeon).", "r²SCAN single point in our DFT code (209 atoms): 293 s on 16 vCPUs (Intel Xeon)."]}